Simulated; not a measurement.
{"material": "amorphous Al₀.₉Si₀.₁O₁.₅₅ on SiGe", "family": "amorphous insulators on silicon, germanium and other cubic channels", "design": {"channel": "SiGe", "host": "Al", "guest": "Si", "share": 0.1, "nitrogen": 0}, "what": "one periodic stack of amorphous Al₀.₉Si₀.₁O₁.₅₅ and SiGe(001), with two interfaces", "formula": "Al50Ge44O103Si50", "method": "A stack is periodic, with two abrupt interfaces on SiGe(001), and has no native oxide, interlayer, hydrogen or fixed charge. The insulator has just enough extra anions to take the electrons of the faces' cut bonds. The channel is an unstrained, ordered cell of eight atoms, and not a random alloy. The insulator was melted and quenched between the faces by the learned potential PET-MAD, with every mass set to 25 u, under restraints that keep the channel whole, its back bonds free of anions, the anions apart and the film unpolarised. Then r²SCAN relaxed it for up to about eight steps at one k-point, with the channel's inner planes held, and lined up the two sides by the potentials at their atoms. The insulator's edges are medians over 6 cells of the glass alone, which PET-MAD quenched and r²SCAN relaxed. They are from PBE0 with 1/ε∞ of exact exchange, in one snapshot of PET-MAD's zero-point and 300 K vibrations. The channel's edges are HSE06's at r²SCAN's lattice, with the valence edge raised as spin–orbit coupling raises r²SCAN's. The code is our DFT code, but for the channel's lattice and spin–orbit shift and the glass's ε∞, which are VASP's.", "check_against_measurements": {"summary": "This method failed its check, against internal photoemission from one group on 12 channels and photoemission from seven groups on silicon. Between channels, a change in the insulator's conduction edge over the channel's valence edge was 0.68 eV off (root mean square), where 0.5 was allowed and predicting no change gives 0.70. A change of insulator was 0.69 eV off for electrons, against 0.64, and 0.87 for holes, against 0.92. Without silica, both were about twice as far off as predicting no change. Against internal photoemission, the conduction edges of insulators other than silica lay 0.5 eV too low on silicon, on average, and 0.5 eV too high on germanium. Barriers for holes were 0.7 eV too high on average, and Al₂O₃'s and HfO₂'s on silicon 0.9 to 2.3 eV too high. Nine of the alloy channels weren't compared, SiGe among them. The channel's gap, which the barrier for electrons subtracts, is unchecked, as are the density, the permittivity and the bonds.", "properties": {}}, "caveats": ["The potential feels no long-range field, and it sets where the ions near the interface end up, and so the interface's dipole. Melting eight pairs again in r²SCAN moved their mean barriers by up to 0.7 eV, and the standard errors leave that out.", "A stack has a gap if r²SCAN gives it over 0.3 eV at its one k-point. The others are averaged in, and the mean is unsound if they are the majority.", "By our own rule, a cell is partly crystallised if its cations' strongest Bragg peak is over half a perfect crystal's. Glassy ones have 0.15 to 0.4 of it, and some lie between.", "The hybrid's gaps of these glasses can miss those of real films by about 2 eV either way. Silica's is 9.9 eV against a measured 8.9 (Afanas'ev and Stesmans, 2000)."], "this_stack": {"electron_barrier_ev": 2.395, "hole_barrier_ev": 4.224, "r2scan_gap_at_one_k_point_ev": 0.677}, "mean_of_all_stacks": {"electron_barrier_ev": 2.174, "hole_barrier_ev": 4.445, "percent_with_a_gap": 80.0}, "partly_crystallised": false, "strongest_bragg_peak_of_the_cations": 0.212, "mean_atom_of_the_channel_faces": {"bonds_to_insulator_anions": 1.938, "bonds_to_insulator_cations": 0.062, "bonds_along_the_face": 0.125, "share_with_under_four_bonds": 0.0}, "largest_force_left_ev_angstrom": 0.059, "quench_ps": 13.8, "structure_from_learned_potential": {"lattice_angstrom": [[11.106, 0.0, 0.0], [0.0, 11.106, 0.0], [0.0, 0.0, 32.143]], "sites_fractional": [["Si", 0.0232, 0.012, 0.4261], ["Ge", 0.2255, 0.2255, 0.4339], ["Si", 0.9808, 0.4469, 0.4308], ["Ge", 0.2633, 0.7845, 0.4283], ["Si", 0.506, 0.9404, 0.4557], ["Ge", 0.8065, 0.303, 0.4323], ["Si", 0.5284, 0.5228, 0.4364], ["Ge", 0.7387, 0.7361, 0.4289], ["Si", 0.122, 0.363, 0.385], ["Ge", 0.3926, 0.1235, 0.3941], ["Si", 0.1313, 0.8874, 0.3813], ["Ge", 0.3841, 0.6269, 0.3922], ["Si", 0.6344, 0.3835, 0.3924], ["Ge", 0.8787, 0.1313, 0.3899], ["Si", 0.6114, 0.8812, 0.3921], ["Ge", 0.8928, 0.6172, 0.3918], ["Si", 0.9999, 0.2456, 0.343], ["Ge", 0.2609, 0.0147, 0.3441], ["Si", 0.0063, 0.7503, 0.346], ["Ge", 0.2501, 0.5027, 0.3478], ["Si", 0.5091, 0.2554, 0.3489], ["Ge", 0.744, 0.0033, 0.3486], ["Si", 0.5033, 0.7499, 0.3465], ["Ge", 0.7524, 0.5059, 0.3463], ["Si", 0.1223, 0.125, 0.3023], ["Ge", 0.3778, 0.375, 0.3023], ["Si", 0.1223, 0.625, 0.3023], ["Ge", 0.3778, 0.875, 0.3023], ["Si", 0.6223, 0.125, 0.3023], ["Ge", 0.8778, 0.375, 0.3023], ["Si", 0.6223, 0.625, 0.3023], ["Ge", 0.8778, 0.875, 0.3023], ["Si", 0.0027, 0.0, 0.2591], ["Ge", 0.2472, 0.25, 0.2591], ["Si", 0.0027, 0.5, 0.2591], ["Ge", 0.2472, 0.75, 0.2591], ["Si", 0.5027, 0.0, 0.2591], ["Ge", 0.7472, 0.25, 0.2591], ["Si", 0.5027, 0.5, 0.2591], ["Ge", 0.7472, 0.75, 0.2591], ["Si", 0.1223, 0.375, 0.216], ["Ge", 0.3778, 0.125, 0.216], ["Si", 0.1223, 0.875, 0.216], ["Ge", 0.3778, 0.625, 0.216], ["Si", 0.6223, 0.375, 0.216], ["Ge", 0.8778, 0.125, 0.216], ["Si", 0.6223, 0.875, 0.216], ["Ge", 0.8778, 0.625, 0.216], ["Si", 0.0027, 0.25, 0.1728], ["Ge", 0.2472, 0.0, 0.1728], ["Si", 0.0027, 0.75, 0.1728], ["Ge", 0.2472, 0.5, 0.1728], ["Si", 0.5027, 0.25, 0.1728], ["Ge", 0.7472, 0.0, 0.1728], ["Si", 0.5027, 0.75, 0.1728], ["Ge", 0.7472, 0.5, 0.1728], ["Si", 0.1223, 0.125, 0.1296], ["Ge", 0.3778, 0.375, 0.1296], ["Si", 0.1223, 0.625, 0.1296], ["Ge", 0.3778, 0.875, 0.1296], ["Si", 0.6223, 0.125, 0.1296], ["Ge", 0.8778, 0.375, 0.1296], ["Si", 0.6223, 0.625, 0.1296], ["Ge", 0.8778, 0.875, 0.1296], ["Si", 0.9999, 0.0048, 0.0866], ["Ge", 0.2421, 0.2544, 0.0843], ["Si", 0.0053, 0.4958, 0.0875], ["Ge", 0.2471, 0.7512, 0.0869], ["Si", 0.5029, 0.0036, 0.0861], ["Ge", 0.7433, 0.258, 0.0861], ["Si", 0.4984, 0.5088, 0.0851], ["Ge", 0.7425, 0.7537, 0.0849], ["Si", 0.1134, 0.3771, 0.0389], ["Ge", 0.3881, 0.1419, 0.0442], ["Si", 0.1232, 0.8809, 0.0458], ["Ge", 0.3796, 0.6376, 0.0406], ["Si", 0.6238, 0.3939, 0.0419], ["Ge", 0.8794, 0.1348, 0.0446], ["Si", 0.616, 0.8784, 0.0401], ["Ge", 0.8903, 0.6328, 0.0481], ["Si", 0.9609, 0.2764, 0.9965], ["Ge", 0.2674, 0.9981, 0.0075], ["Si", 0.0229, 0.7391, 0.0046], ["Ge", 0.227, 0.5296, 0.0006], ["Si", 0.5282, 0.2512, 0.9998], ["Ge", 0.7322, 0.0304, 0.003], ["Si", 0.4685, 0.788, 0.9942], ["Ge", 0.775, 0.51, 0.9998], ["O", 0.0873, 0.9699, 0.8982], ["Al", 0.0964, 0.1015, 0.9305], ["O", 0.6133, 0.5497, 0.805], ["Al", 0.3085, 0.8272, 0.5893], ["Al", 0.8601, 0.7143, 0.9284], ["O", 0.3392, 0.0748, 0.6594], ["O", 0.6113, 0.8287, 0.5898], ["O", 0.9773, 0.9387, 0.749], ["Al", 0.7556, 0.4646, 0.81], ["O", 0.5057, 0.1907, 0.7069], ["Al", 0.0712, 0.8832, 0.7957], ["O", 0.8285, 0.5268, 0.854], ["Al", 0.3498, 0.3357, 0.6091], ["Al", 0.8769, 0.8777, 0.4993], ["Al", 0.0982, 0.3622, 0.8002], ["O", 0.9752, 0.6907, 0.8908], ["O", 0.7934, 0.0068, 0.5164], ["O", 0.5135, 0.7429, 0.9489], ["O", 0.0264, 0.3885, 0.8487], ["O", 0.7455, 0.4956, 0.4956], ["Al", 0.9883, 0.3126, 0.8986], ["Al", 0.7781, 0.7937, 0.6925], ["O", 0.5475, 0.6234, 0.5399], ["Si", 0.9969, 0.2381, 0.6781], ["O", 0.779, 0.0818, 0.7747], ["O", 0.7554, 0.7023, 0.646], ["O", 0.9356, 0.748, 0.6924], ["Al", 0.2784, 0.0566, 0.6085], ["Al", 0.2972, 0.4984, 0.901], ["O", 0.8527, 0.372, 0.9873], ["Si", 0.8129, 0.3957, 0.72], ["Al", 0.7691, 0.0751, 0.6488], ["O", 0.8304, 0.0069, 0.607], ["O", 0.8571, 0.3981, 0.5577], ["O", 0.5072, 0.9639, 0.8252], ["O", 0.783, 0.0217, 0.9521], ["O", 0.3976, 0.4544, 0.5758], ["Al", 0.6532, 0.6836, 0.5945], ["Al", 0.6185, 0.229, 0.5866], ["Al", 0.0561, 0.8325, 0.715], ["Al", 0.6471, 0.584, 0.6784], ["O", 0.9499, 0.9197, 0.4545], ["O", 0.635, 0.3344, 0.5477], ["Al", 0.0139, 0.5406, 0.8732], ["O", 0.7306, 0.2795, 0.7291], ["Al", 0.6849, 0.6366, 0.5104], ["O", 0.114, 0.5094, 0.7821], ["O", 0.4803, 0.243, 0.6162], ["Al", 0.1698, 0.4135, 0.507], ["O", 0.7825, 0.7553, 0.484], ["Si", 0.4234, 0.2261, 0.746], ["O", 0.181, 0.9341, 0.6037], ["Al", 0.9118, 0.5606, 0.5622], ["O", 0.9619, 0.46, 0.9181], ["Al", 0.7217, 0.2189, 0.8635], ["O", 0.2816, 0.4809, 0.9531], ["Al", 0.3686, 0.4835, 0.7083], ["O", 0.6183, 0.1402, 0.9928], ["Si", 0.572, 0.8373, 0.8149], ["Al", 0.4162, 0.5631, 0.618], ["O", 0.2363, 0.2704, 0.8169], ["O", 0.7816, 0.2666, 0.4868], ["O", 0.4749, 0.4654, 0.4777], ["O", 0.1349, 0.8097, 0.8447], ["O", 0.262, 0.5901, 0.7236], ["Al", 0.4806, 0.8134, 0.9015], ["O", 0.3664, 0.8889, 0.9833], ["O", 0.3674, 0.8954, 0.4508], ["O", 0.2476, 0.2994, 0.4807], ["O", 0.9098, 0.521, 0.6181], ["O", 0.2896, 0.6609, 0.8024], ["O", 0.1178, 0.1069, 0.4468], ["O", 0.8197, 0.8429, 0.8981], ["Al", 0.8991, 0.0326, 0.5605], ["Al", 0.7251, 0.9666, 0.907], ["O", 0.1263, 0.2184, 0.8936], ["Al", 0.2235, 0.9503, 0.8625], ["O", 0.367, 0.3574, 0.7402], ["O", 0.604, 0.0506, 0.6406], ["O", 0.6115, 0.4572, 0.8879], ["Al", 0.4847, 0.1388, 0.6588], ["O", 0.3331, 0.8338, 0.8794], ["Al", 0.5486, 0.5825, 0.856], ["O", 0.9702, 0.8937, 0.5431], ["O", 0.1256, 0.1821, 0.6858], ["O", 0.5993, 0.0888, 0.5589], ["O", 0.5717, 0.5815, 0.629], ["O", 0.7248, 0.3021, 0.8168], ["O", 0.7576, 0.0624, 0.8618], ["Al", 0.8548, 0.3668, 0.6141], ["O", 0.0115, 0.7408, 0.6128], ["O", 0.5672, 0.7467, 0.8591], ["O", 0.2421, 0.2124, 0.599], ["O", 0.5089, 0.7614, 0.7792], ["O", 0.2021, 0.0791, 0.9673], ["O", 0.5613, 0.9562, 0.9045], ["O", 0.1223, 0.6472, 0.9855], ["Al", 0.0878, 0.2515, 0.5815], ["O", 0.4984, 0.3131, 0.9562], ["O", 0.2681, 0.5451, 0.5132], ["O", 0.7459, 0.2451, 0.6213], ["O", 0.9893, 0.2131, 0.9507], ["Al", 0.0758, 0.8321, 0.5772], ["O", 0.3564, 0.7027, 0.6146], ["O", 0.6854, 0.6944, 0.7206], ["O", 0.3301, 0.0853, 0.8724], ["O", 0.1741, 0.0061, 0.8099], ["O", 0.712, 0.856, 0.8058], ["Al", 0.8634, 0.035, 0.7298], ["O", 0.1085, 0.7511, 0.7605], ["Al", 0.4903, 0.0591, 0.8676], ["O", 0.5188, 0.2046, 0.7837], ["O", 0.5492, 0.0802, 0.4647], ["O", 0.5656, 0.202, 0.8785], ["Al", 0.2274, 0.0679, 0.6988], ["O", 0.7728, 0.5801, 0.9442], ["O", 0.8227, 0.4759, 0.7617], ["Al", 0.5114, 0.3362, 0.9038], ["Al", 0.6753, 0.2127, 0.773], ["Al", 0.2624, 0.6971, 0.8536], ["Al", 0.5762, 0.6375, 0.7571], ["O", 0.0552, 0.2303, 0.7729], ["Al", 0.9154, 0.6649, 0.643], ["Al", 0.9905, 0.8465, 0.8759], ["O", 0.0488, 0.4575, 0.4742], ["Si", 0.7517, 0.3721, 0.521], ["Al", 0.4271, 0.5238, 0.5259], ["O", 0.7548, 0.4689, 0.681], ["O", 0.6168, 0.6384, 0.4511], ["Al", 0.6383, 0.0313, 0.5091], ["O", 0.1758, 0.5713, 0.8759], ["O", 0.7706, 0.9513, 0.6946], ["O", 0.5741, 0.8855, 0.4964], ["O", 0.1692, 0.9264, 0.6995], ["O", 0.3995, 0.9639, 0.5885], ["O", 0.0224, 0.6284, 0.5337], ["Al", 0.8022, 0.9764, 0.8166], ["O", 0.0086, 0.1397, 0.5586], ["O", 0.1243, 0.3815, 0.5568], ["O", 0.8923, 0.1321, 0.6856], ["O", 0.3552, 0.4464, 0.6526], ["O", 0.5169, 0.551, 0.7143], ["Si", 0.1958, 0.622, 0.7668], ["O", 0.7722, 0.6436, 0.5598], ["O", 0.8183, 0.299, 0.8957], ["O", 0.9466, 0.3546, 0.7028], ["O", 0.165, 0.731, 0.4654], ["Al", 0.5608, 0.9684, 0.5938], ["Al", 0.7939, 0.4618, 0.9032], ["Al", 0.2661, 0.2344, 0.8682], ["O", 0.2088, 0.7785, 0.55], ["Al", 0.1837, 0.1496, 0.7852], ["O", 0.3594, 0.3536, 0.8862], ["O", 0.3007, 0.1301, 0.746], ["O", 0.4005, 0.5975, 0.8765], ["Al", 0.1629, 0.6668, 0.5145], ["O", 0.9912, 0.2833, 0.6284], ["O", 0.9429, 0.9145, 0.8283], ["O", 0.9294, 0.7859, 0.9701]]}, "structure_after_r2scan": {"lattice_angstrom": [[11.106, 0.0, 0.0], [0.0, 11.106, 0.0], [0.0, 0.0, 32.143]], "sites_fractional": [["Si", 0.0206, 0.0037, 0.426], ["Ge", 0.2137, 0.2203, 0.4369], ["Si", 0.9776, 0.4395, 0.4315], ["Ge", 0.2671, 0.7813, 0.4277], ["Si", 0.5102, 0.9382, 0.4531], ["Ge", 0.8064, 0.2966, 0.4322], ["Si", 0.527, 0.5164, 0.4357], ["Ge", 0.7378, 0.7278, 0.4291], ["Si", 0.1214, 0.3612, 0.3847], ["Ge", 0.3723, 0.1374, 0.3907], ["Si", 0.1306, 0.88, 0.3824], ["Ge", 0.384, 0.623, 0.3925], ["Si", 0.6353, 0.3785, 0.3933], ["Ge", 0.8787, 0.1261, 0.3906], ["Si", 0.6165, 0.8749, 0.3907], ["Ge", 0.8936, 0.6121, 0.3922], ["Si", 0.9982, 0.2424, 0.3434], ["Ge", 0.2556, 0.0083, 0.344], ["Si", 0.004, 0.7475, 0.3459], ["Ge", 0.2498, 0.5008, 0.3475], ["Si", 0.5102, 0.2552, 0.3487], ["Ge", 0.7455, 0.0014, 0.3477], ["Si", 0.5019, 0.7471, 0.3463], ["Ge", 0.7508, 0.5027, 0.3464], ["Si", 0.1223, 0.125, 0.3023], ["Ge", 0.3778, 0.375, 0.3023], ["Si", 0.1223, 0.625, 0.3023], ["Ge", 0.3778, 0.875, 0.3023], ["Si", 0.6223, 0.125, 0.3023], ["Ge", 0.8778, 0.375, 0.3023], ["Si", 0.6223, 0.625, 0.3023], ["Ge", 0.8778, 0.875, 0.3023], ["Si", 0.0027, 0.0, 0.2591], ["Ge", 0.2472, 0.25, 0.2591], ["Si", 0.0027, 0.5, 0.2591], ["Ge", 0.2472, 0.75, 0.2591], ["Si", 0.5027, 0.0, 0.2591], ["Ge", 0.7472, 0.25, 0.2591], ["Si", 0.5027, 0.5, 0.2591], ["Ge", 0.7472, 0.75, 0.2591], ["Si", 0.1223, 0.375, 0.216], ["Ge", 0.3778, 0.125, 0.216], ["Si", 0.1223, 0.875, 0.216], ["Ge", 0.3778, 0.625, 0.216], ["Si", 0.6223, 0.375, 0.216], ["Ge", 0.8778, 0.125, 0.216], ["Si", 0.6223, 0.875, 0.216], ["Ge", 0.8778, 0.625, 0.216], ["Si", 0.0027, 0.25, 0.1728], ["Ge", 0.2472, 0.0, 0.1728], ["Si", 0.0027, 0.75, 0.1728], ["Ge", 0.2472, 0.5, 0.1728], ["Si", 0.5027, 0.25, 0.1728], ["Ge", 0.7472, 0.0, 0.1728], ["Si", 0.5027, 0.75, 0.1728], ["Ge", 0.7472, 0.5, 0.1728], ["Si", 0.1223, 0.125, 0.1296], ["Ge", 0.3778, 0.375, 0.1296], ["Si", 0.1223, 0.625, 0.1296], ["Ge", 0.3778, 0.875, 0.1296], ["Si", 0.6223, 0.125, 0.1296], ["Ge", 0.8778, 0.375, 0.1296], ["Si", 0.6223, 0.625, 0.1296], ["Ge", 0.8778, 0.875, 0.1296], ["Si", 0.0011, 0.002, 0.0869], ["Ge", 0.242, 0.2529, 0.0845], ["Si", 0.0036, 0.4945, 0.0873], ["Ge", 0.2469, 0.7495, 0.0867], ["Si", 0.5018, 0.003, 0.0858], ["Ge", 0.7447, 0.2556, 0.0862], ["Si", 0.4982, 0.5071, 0.0854], ["Ge", 0.7418, 0.7523, 0.0852], ["Si", 0.1096, 0.3708, 0.0386], ["Ge", 0.3831, 0.137, 0.0431], ["Si", 0.1192, 0.8756, 0.0449], ["Ge", 0.3758, 0.6304, 0.0402], ["Si", 0.6199, 0.3874, 0.0423], ["Ge", 0.8763, 0.1259, 0.0444], ["Si", 0.6127, 0.873, 0.0397], ["Ge", 0.8848, 0.6278, 0.0475], ["Si", 0.9575, 0.2664, 0.9968], ["Ge", 0.2637, 0.9902, 0.0069], ["Si", 0.0192, 0.7309, 0.0041], ["Ge", 0.2228, 0.5212, 0.0009], ["Si", 0.5262, 0.2437, 0.0002], ["Ge", 0.7282, 0.0224, 0.0027], ["Si", 0.4647, 0.7798, 0.9949], ["Ge", 0.7722, 0.4975, 0.0005], ["O", 0.0782, 0.9519, 0.8981], ["Al", 0.0877, 0.0847, 0.9301], ["O", 0.6056, 0.5319, 0.8046], ["Al", 0.3075, 0.8176, 0.5894], ["Al", 0.8532, 0.6984, 0.928], ["O", 0.3354, 0.0627, 0.658], ["O", 0.6097, 0.817, 0.5895], ["O", 0.9729, 0.9217, 0.7483], ["Al", 0.7473, 0.4461, 0.8093], ["O", 0.5019, 0.17, 0.7064], ["Al", 0.0638, 0.8648, 0.7953], ["O", 0.8207, 0.5074, 0.8533], ["Al", 0.3487, 0.3249, 0.6083], ["Al", 0.8765, 0.8677, 0.4989], ["Al", 0.0912, 0.3432, 0.7995], ["O", 0.965, 0.6729, 0.8894], ["O", 0.7947, 0.9989, 0.5154], ["O", 0.5065, 0.7302, 0.9495], ["O", 0.019, 0.3707, 0.8478], ["O", 0.7444, 0.4852, 0.4948], ["Al", 0.9796, 0.2951, 0.8977], ["Al", 0.7744, 0.7774, 0.6919], ["O", 0.5465, 0.613, 0.5396], ["Si", 0.9926, 0.2234, 0.6776], ["O", 0.7724, 0.0631, 0.7736], ["O", 0.7533, 0.688, 0.6452], ["O", 0.9319, 0.7315, 0.6919], ["Al", 0.2764, 0.0471, 0.6068], ["Al", 0.2872, 0.4808, 0.9006], ["O", 0.8485, 0.3604, 0.9869], ["Si", 0.8069, 0.379, 0.7191], ["Al", 0.7671, 0.0609, 0.6476], ["O", 0.8326, 0.9978, 0.6058], ["O", 0.8549, 0.3881, 0.5573], ["O", 0.4959, 0.9446, 0.8253], ["O", 0.7766, 0.0072, 0.9515], ["O", 0.3955, 0.4443, 0.5752], ["Al", 0.6506, 0.6714, 0.5935], ["Al", 0.6173, 0.2187, 0.5858], ["Al", 0.0525, 0.8163, 0.7142], ["Al", 0.6442, 0.5683, 0.6774], ["O", 0.9467, 0.9092, 0.4536], ["O", 0.6329, 0.3246, 0.5469], ["Al", 0.0039, 0.5228, 0.8721], ["O", 0.7251, 0.2624, 0.7282], ["Al", 0.6842, 0.6257, 0.5099], ["O", 0.1074, 0.4903, 0.781], ["O", 0.4785, 0.2313, 0.6154], ["Al", 0.1643, 0.4071, 0.5088], ["O", 0.7816, 0.7451, 0.4841], ["Si", 0.4182, 0.207, 0.745], ["O", 0.1795, 0.9243, 0.6029], ["Al", 0.9125, 0.5495, 0.5614], ["O", 0.954, 0.4423, 0.9171], ["Al", 0.712, 0.2023, 0.8631], ["O", 0.2751, 0.4714, 0.9531], ["Al", 0.3654, 0.4669, 0.7076], ["O", 0.6189, 0.1359, 0.992], ["Si", 0.5627, 0.8191, 0.8149], ["Al", 0.4133, 0.5526, 0.6176], ["O", 0.229, 0.2515, 0.8164], ["O", 0.7816, 0.2564, 0.4865], ["O", 0.4724, 0.4584, 0.4769], ["O", 0.1265, 0.7919, 0.8443], ["O", 0.257, 0.5717, 0.7231], ["Al", 0.4722, 0.7967, 0.9016], ["O", 0.3638, 0.8812, 0.9835], ["O", 0.3699, 0.8999, 0.4467], ["O", 0.241, 0.2889, 0.4839], ["O", 0.9104, 0.5104, 0.6174], ["O", 0.2812, 0.6428, 0.802], ["O", 0.1125, 0.0988, 0.4486], ["O", 0.8111, 0.8266, 0.8977], ["Al", 0.9002, 0.0239, 0.5592], ["Al", 0.7172, 0.9505, 0.9067], ["O", 0.1144, 0.1982, 0.8918], ["Al", 0.2148, 0.931, 0.8625], ["O", 0.3629, 0.3388, 0.7386], ["O", 0.6031, 0.039, 0.6387], ["O", 0.6028, 0.44, 0.8873], ["Al", 0.4821, 0.1245, 0.6574], ["O", 0.3238, 0.814, 0.8797], ["Al", 0.5395, 0.5643, 0.8553], ["O", 0.9709, 0.8844, 0.5424], ["O", 0.1214, 0.1667, 0.6851], ["O", 0.5991, 0.0792, 0.5574], ["O", 0.5691, 0.5693, 0.6281], ["O", 0.717, 0.2838, 0.8159], ["O", 0.7487, 0.046, 0.861], ["Al", 0.8519, 0.3572, 0.6141], ["O", 0.0114, 0.7315, 0.6128], ["O", 0.5572, 0.7285, 0.859], ["O", 0.2402, 0.2033, 0.598], ["O", 0.5031, 0.7429, 0.7784], ["O", 0.2001, 0.0655, 0.9648], ["O", 0.5534, 0.9397, 0.9041], ["O", 0.1205, 0.6404, 0.9857], ["Al", 0.0851, 0.243, 0.5816], ["O", 0.4933, 0.3036, 0.9564], ["O", 0.2655, 0.5357, 0.513], ["O", 0.7435, 0.2355, 0.6203], ["O", 0.9856, 0.2006, 0.9514], ["Al", 0.0749, 0.8211, 0.5767], ["O", 0.3552, 0.6931, 0.615], ["O", 0.6813, 0.6776, 0.7197], ["O", 0.3209, 0.0665, 0.8723], ["O", 0.1674, 0.9874, 0.8095], ["O", 0.7029, 0.8393, 0.8065], ["Al", 0.8593, 0.0186, 0.7289], ["O", 0.1023, 0.7333, 0.7599], ["Al", 0.4811, 0.0416, 0.8674], ["O", 0.5125, 0.1862, 0.783], ["O", 0.5547, 0.0776, 0.462], ["O", 0.556, 0.1852, 0.8783], ["Al", 0.2237, 0.0518, 0.6972], ["O", 0.7671, 0.564, 0.944], ["O", 0.813, 0.4597, 0.7608], ["Al", 0.5017, 0.3199, 0.9036], ["Al", 0.6689, 0.1942, 0.7717], ["Al", 0.2537, 0.6782, 0.8533], ["Al", 0.5727, 0.6204, 0.7564], ["O", 0.0484, 0.2106, 0.7726], ["Al", 0.9141, 0.6537, 0.6419], ["Al", 0.9814, 0.8292, 0.8754], ["O", 0.0442, 0.4481, 0.4752], ["Si", 0.7503, 0.3621, 0.5205], ["Al", 0.4251, 0.5141, 0.5254], ["O", 0.7509, 0.4512, 0.6793], ["O", 0.6165, 0.6308, 0.451], ["Al", 0.6406, 0.0279, 0.507], ["O", 0.1659, 0.5537, 0.8754], ["O", 0.7676, 0.9351, 0.6933], ["O", 0.5743, 0.8824, 0.4943], ["O", 0.1649, 0.9105, 0.6986], ["O", 0.3984, 0.9544, 0.5872], ["O", 0.0213, 0.6217, 0.533], ["Al", 0.7942, 0.9593, 0.816], ["O", 0.0087, 0.1318, 0.5575], ["O", 0.1178, 0.377, 0.5587], ["O", 0.888, 0.1172, 0.6849], ["O", 0.3529, 0.4342, 0.6518], ["O", 0.5138, 0.5336, 0.7136], ["Si", 0.1892, 0.6037, 0.766], ["O", 0.7712, 0.6314, 0.5594], ["O", 0.8095, 0.2811, 0.8954], ["O", 0.9422, 0.3386, 0.7031], ["O", 0.1715, 0.7291, 0.466], ["Al", 0.56, 0.9573, 0.5916], ["Al", 0.7857, 0.4446, 0.903], ["Al", 0.2564, 0.2151, 0.8678], ["O", 0.2089, 0.7674, 0.5504], ["Al", 0.1775, 0.13, 0.7845], ["O", 0.3478, 0.334, 0.8871], ["O", 0.2949, 0.1124, 0.7452], ["O", 0.3911, 0.5774, 0.8753], ["Al", 0.1628, 0.6593, 0.5139], ["O", 0.9875, 0.2718, 0.6284], ["O", 0.9346, 0.8962, 0.8275], ["O", 0.9267, 0.7719, 0.9684]]}, "definitions": "The barrier for holes is the channel's valence edge less the insulator's, and that for electrons is the insulator's conduction edge less the channel's. By our own rule, the glass's valence edge passes over one filled level for every 20 anions, which in oxides usually puts it 0.2 to 0.7 eV under the highest, and with nitrogen can put it further. Its conduction edge passes over up to as many empty levels that are spread over fewer than ten atoms.", "run_times": ["r²SCAN and HSE06 on the channel's crystal in our DFT code (8 atoms): 40 s on 16 vCPUs (AMD EPYC).", "melt, quench and vibrations of the glass with PET-MAD, 6 runs (125 atoms): 2,697 to 4,099 s each on 4 vCPUs (AMD EPYC).", "r²SCAN relaxation of the glass in our DFT code, 6 runs (125 atoms): 99 to 333 s each on 16 vCPUs (AMD EPYC, Intel Xeon).", "levels of the glass in our DFT code, once with HSE06 and twice with dielectric-dependent PBE0, 6 runs (125 atoms): 133 to 356 s each on 16 vCPUs (AMD EPYC, Intel Xeon).", "melt and quench of the insulator on the channel with PET-MAD, 10 runs (247 atoms): 710 to 1,237 s each on 16 vCPUs (AMD EPYC, Intel Xeon).", "r²SCAN relaxation of the stack in our DFT code, 10 runs (247 atoms): 106 to 240 s each on 16 vCPUs (AMD EPYC)."]}